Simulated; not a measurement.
{"formula": "YNi4ZnGa2", "space_group": "R-3m", "property": "orbital make-up of the electronic states", "method": {"name": "r²SCAN, with Löwdin's projections of the states", "program": "our DFT code", "known_error": "In our tests on 61 crystals, our DFT code and VASP agreed within 0.05 eV on a centre and 1 point on a share nine times in ten, but another choice of orbitals often changes a share by 10 to 60% of itself, and typically moves a centre by 0.1 eV, or by 0.3 for an early metal's d and 0.7 for a metal's p."}, "notes": ["Our DFT code projects the states on free atoms' orbitals, made orthogonal by Löwdin's method, and our own script averages over energy, so counts and shares are approximate.", "A shell's centre is the mean energy of the middle 80% of its filled states, over all its element's atoms, and its marks are the means around their 10% and 90% points. Its count includes its share of the bonds, so a formally empty shell has one too.", "In our tests against measurement (in arXiv:1505.05245 and arXiv:2007.11150), r²SCAN put the d states of Zn and Cd 1.6 to 3.2 eV too high.", "Energies are from the Fermi level, and states are counted down to −12 eV, or −17 for Y 4d, Zn 3d, Ga 4s and Ga 4p. A shell may have gaps between its marks, so its centre is a mean and needn't be a level. Weight in a distant band can pull a mark far out, and the centre too.", "Densities of states are of both spins, and are converged to about 5%, except beside narrow peaks and in dips. Those at the Fermi level are averaged over about 0.1 eV, so beside a steep edge they take in its tail.", "The rest of the states lies in shells that aren't named, such as most elements' outer s, or in no orbital, as between the atoms. Most metals' empty p shells aren't projected on, so their neighbours' counts and shares take in part of that weight.", "The d shell of Y is wide enough to take in part of the neighbours' states, so its weight in the filled states and at the Fermi level can be too high."], "structure": {"cell": {"a": 4.013, "c": 24.38}, "sites": [["Y", "3a", 0, 0, 0], ["Ni", "6c", 0, 0, 0.1317], ["Ni", "6c", 0, 0, 0.4053], ["Zn", "3b", 0, 0, 0.5], ["Ga", "6c", 0, 0, 0.2402]], "relaxed_in": "r²SCAN", "starting_structure": "a calculated one from the Alexandria database"}, "values": {"filled_shells": {"Y 4d": {"electrons_per_atom": 2.1, "centre_eV": -2.02, "lower_mark_eV": -5.8, "upper_mark_eV": -0.2}, "Ni 3d": {"electrons_per_atom": 8.9, "centre_eV": -1.84, "lower_mark_eV": -3.3, "upper_mark_eV": -0.9}, "Zn 3d": {"electrons_per_atom": 9.9, "centre_eV": -7.53, "lower_mark_eV": -7.9, "upper_mark_eV": -6.7}, "Ga 4s": {"electrons_per_atom": 1.3, "centre_eV": -7.23, "lower_mark_eV": -9.3, "upper_mark_eV": -3.5}, "Ga 4p": {"electrons_per_atom": 2.7, "centre_eV": -3.43, "lower_mark_eV": -6.7, "upper_mark_eV": -0.8}}, "states_at_the_fermi_level_per_eV_per_atom": 0.55, "mean_states_per_eV_per_atom_in_ranges_from_the_fermi_level": {"−1.5 to 0 eV": 1.33, "−0.3 to 0 eV": 0.64, "0 to 0.3 eV": 0.4, "0 to 1.5 eV": 0.44}, "shares_at_the_fermi_level_percent": {"Ni 3d": 44, "Y 4d": 19, "Ga 4p": 17, "Ga 4s": 2, "the rest": 17}, "states_at_the_fermi_level_per_eV_per_atom_of_its_element": {"Y 4d": 0.85, "Ni 3d": 0.49, "Zn 3d": 0.014, "Ga 4s": 0.044, "Ga 4p": 0.39}}, "ground_state": {"method": "r²SCAN", "program": "our DFT code", "energy_above_hull_meV_per_atom": 92, "magnetic_order": "none"}, "notes_on_the_results": {"notes": ["Within 1.5 eV of the Fermi level the density of states, per eV and atom and averaged over about 0.1 eV, is highest (3.54) at the lower end of that range. Within 1.5 eV of the Fermi level it is lowest (0.35) at the upper end of that range."]}, "run_times": {"this_property": ["Our DFT code, r²SCAN single point with density of states (8 atoms, 10×10×10 k-mesh, 19×19×19 k-mesh for the density of states): 43 s on 16 vCPUs (Intel Xeon)."]}}